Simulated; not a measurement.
{"formula": "CuZn2AlSe4", "space_group": "I-42m", "property": "lattice thermal conductivity", "of": {"temperature_K": 600}, "method": {"name": "the phonons' Boltzmann equation with three-phonon, four-phonon and isotope scattering, and wave-like tunnelling between branches, on forces from r²SCAN", "program": "The DFT code, phono3py 4.13 and FourPhonon 1.3, with our own scripts for the force constants", "known_error": "In our test of r²SCAN near 300 K on 44 crystals that are bonded in three dimensions, it lay typically 13% above single crystals' measured values and 50% above polycrystals', and one in ten was off by a factor of 2."}, "notes": ["The crystal is taken as perfectly ordered, and any mixing of its elements on one kind of site, as in a solid solution, would usually lower the conductivity, and greatly if their masses differ widely.", "The conductivity is a mean over directions, for the perfect lattice as it is at 0 K, whether or not that survives to this temperature.", "The force constants were fitted to the forces in 140 randomly displaced supercells, with Born charges found by perturbation theory with r²SCAN.", "The strongest bonds set the cubic forces' share, which says little of a loosely held atom.", "The carriers' medians are weighted by the heat that each mode carries, and that of the free path needn't be the product of the other two. These medians follow whichever modes still carry the heat, so more scattering can raise them.", "Branches are counted from the lowest at each wavevector.", "The phonons' mesh has 1,210 wavevectors, and a listed mode's share of the heat is that of all its equivalent wavevectors together. The modes nearest Γ also stand for the longer waves that the mesh misses, so their shares, and those of the lowest frequencies, depend on the mesh. The four-phonon rates are sampled at random, so the lifetime and share of a mode that is scattered mostly that way can be far off.", "Tunnelling between branches is in the conductivity, and is left out of the shares of the heat and of the medians.", "The grains' walls are taken to scatter every phonon. The values by axis within one grain have the bulk crystal's tunnelling.", "Wavevectors q are in the reciprocal axes of the conventional cell.", "The remaining notes are on the crystal's structure and ground state.", "r²SCAN puts Cu's and Ag's filled d levels too high, so such a compound's gap is typically 0.6 to 1.1 eV too narrow, and can close."], "structure": {"cell": {"a": 5.633, "c": 11.182}, "sites": [["Cu", "2a", 0, 0, 0], ["Zn", "4d", 0, 0.5, 0.25], ["Al", "2b", 0, 0, 0.5], ["Se", "8i", 0.2485, 0.2485, 0.3781]], "relaxed_in": "r²SCAN", "starting_structure": "a calculated one, made by putting other elements into a structure from the Materials Project or the Crystallography Open Database and relaxing it with the learned potential PET-OMat"}, "values": {"conductivity_W_per_m_K": 3.7, "conductivity_by_axis_W_per_m_K": {"a": 3.6, "b": 3.6, "c": 3.8}, "isotopically_pure_conductivity_W_per_m_K": 3.7, "conductivity_in_100_nm_grains_W_per_m_K": 2.2, "conductivity_by_axis_within_one_100_nm_grain_W_per_m_K": {"a": 2.1, "b": 2.1, "c": 2.2}, "frequency_below_which_heat_is_carried_in_100_nm_grains_cm-1": {"50%": 48, "90%": 98}, "percent_of_heat_by_the_lowest_three_branches_in_100_nm_grains": 78, "lattice_thermal_diffusivity_mm2_per_s": 2.0, "isochoric_heat_capacity_MJ_per_m3_K": 1.84, "heat_carriers": {"median_free_path_nm": 67, "median_speed_km_per_s": 2.4, "median_lifetime_ps": 27, "percent_of_heat_capacity_that_carries_half_the_heat": 0.57}, "frequency_below_which_heat_is_carried_cm-1": {"50%": 38, "90%": 77}, "percent_of_heat_by_frequency_cm-1": {"0 to 20": 19, "20 to 40": 39, "40 to 60": 26, "60 to 80": 7, "80 to 100": 3, "100 to 120": 2, "over 120": 3}, "percent_of_heat_by_branch": {"1": 38, "2": 28, "3": 20, "4": 1, "5": 3, "6": 2, "7 to 24": 8}, "modes_that_carry_the_most_heat": [{"branch": 1, "at": "q = (1/11, 0, 0)", "equivalent_wavevectors": 4, "frequency_cm-1": 14, "speed_km_per_s": 2.7, "lifetime_ps": 160, "percent_of_heat": 4.3}, {"branch": 2, "at": "q = (1/11, 0, 0)", "equivalent_wavevectors": 4, "frequency_cm-1": 15, "speed_km_per_s": 2.8, "lifetime_ps": 140, "percent_of_heat": 4.3}, {"branch": 3, "at": "q = (1/11, 0, 1/5)", "equivalent_wavevectors": 8, "frequency_cm-1": 38, "speed_km_per_s": 4.5, "lifetime_ps": 28, "percent_of_heat": 4.1}, {"branch": 3, "at": "q = (1/11, 0, 0)", "equivalent_wavevectors": 4, "frequency_cm-1": 23, "speed_km_per_s": 4.3, "lifetime_ps": 55, "percent_of_heat": 3.9}, {"branch": 1, "at": "q = (1/11, 0, 1/5)", "equivalent_wavevectors": 8, "frequency_cm-1": 16, "speed_km_per_s": 1.9, "lifetime_ps": 150, "percent_of_heat": 3.9}, {"branch": 3, "at": "q = (1/11, 1/11, 0)", "equivalent_wavevectors": 4, "frequency_cm-1": 35, "speed_km_per_s": 4.5, "lifetime_ps": 32, "percent_of_heat": 2.2}, {"branch": 1, "at": "q = (1/11, 1/11, 0)", "equivalent_wavevectors": 4, "frequency_cm-1": 15, "speed_km_per_s": 1.9, "lifetime_ps": 180, "percent_of_heat": 2.1}, {"branch": 3, "at": "q = (0, 0, 1/5)", "equivalent_wavevectors": 2, "frequency_cm-1": 26, "speed_km_per_s": 4.3, "lifetime_ps": 52, "percent_of_heat": 2.1}], "heat_capacity_weighted_anharmonic_linewidth_percent_of_frequency": 3.6, "that_linewidth_without_four_phonon_scattering_percent": 2.0, "cubic_forces_at_classical_thermal_displacements_percent_of_harmonic": 29, "four_phonon_percent_of_heat_carrying_phonons_scattering": 24, "tunnelling_percent_of_conductivity": 5}, "ground_state": {"method": "r²SCAN", "program": "dft", "energy_above_hull_meV_per_atom": 0, "magnetic_order": "none"}, "notes_on_the_results": {"notes": ["The conductivity would be 34% higher without four-phonon scattering, and 1% lower in the relaxation-time approximation.", "Our own correction for the longest sound waves, which phono3py's mesh samples poorly, gives 14% of the conductivity.", "Tunnelling isn't calculated again for the mean values without four-phonon scattering, with one isotope of each element and in grains, but is held at 0.18 W/(m K).", "By the fitted force constants, the lowest optical mode at Γ is 68 cm⁻¹, moving the atoms mostly perpendicular to c, with 37% of its kinetic energy on Se, 35% on Cu and 27% on Zn; and the lowest mode of the waves that double the cell, at q = (1/2, 1/2, 0), is 53 cm⁻¹, with 47% of its kinetic energy on Se, 30% on Zn and 22% on Cu.", "A separate calculation of its harmonic spectrum, by frozen waves, found no imaginary mode at its own wavevectors."]}, "run_times": {"this_property": ["Drawing of randomly displaced supercells: 2 s on 4 vCPUs (AMD EPYC).", "r²SCAN single point, 54 runs: from 10 s (40 atoms, 9 k-points) to 24 s (40 atoms, 12 k-points) on 16 vCPUs (AMD EPYC), summing to 13 min.", "r²SCAN single point, 90 runs: from 16 s (24 atoms, 12 k-points) to 42 s (32 atoms, 12 k-points) on 4 vCPUs, summing to 44 min.", "r²SCAN DFPT permittivity and Born charges with their ground state (8 atoms, 147 k-points, further k-points of its own for the field's response): 32 s on 16 vCPUs (AMD EPYC).", "phono3py and FourPhonon, phonon Boltzmann transport with three-phonon scattering and randomly sampled four-phonon processes, after a fit of force constants to given forces (8 atoms, 1,210 three-phonon q-points): 2.8 min on 16 vCPUs (Intel Xeon).", "Together these used 7.4 vCPU-hours."]}}